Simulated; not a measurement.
{"formula": "Ca2Mg3Zn", "space_group": "P6_3/mmc", "property": "Bader charges", "method": {"name": "r²SCAN, with Bader's analysis of the density", "program": "our DFT code", "known_error": "In our tests on over 100 crystals, our DFT code's and VASP's mean charges of an element differed by 0.01 e in the median, and by about 0.3 e at most, in perchlorates, where our DFT code's match a calculation with all the electrons."}, "notes": ["A Bader charge is not an oxidation state: in a salt it's usually smaller, and in an alloy it also counts how the atoms share the space.", "Our own script averages the atoms' charges, and gives any maximum of the density on a bond between two like atoms of a non-metal or metalloid to those atoms.", "Electrons between the atoms, as in an electride, count as an atom's unless the density has a maximum there."], "structure": {"cell": {"a": 6.098, "c": 9.574}, "sites": [["Ca", "4f", "1/3", "2/3", 0.0584], ["Mg", "6h", 0.8365, 0.673, 0.25], ["Zn", "2a", 0, 0, 0]], "relaxed_in": "r²SCAN", "starting_structure": "a calculated one from the Alexandria database"}, "values": {"mean_charges_e": {"Ca": 1.25, "Mg": 0.13, "Zn": -2.87}, "mean_basin_volumes_Å3": {"Ca": 17.5, "Mg": 23.2, "Zn": 49.6}}, "ground_state": {"method": "r²SCAN", "program": "our DFT code", "energy_above_hull_meV_per_atom": 19, "magnetic_order": "none"}, "run_times": {"this_property": ["Our DFT code, r²SCAN single point with Bader charges (12 atoms, 384 k-points): 31 s on 4 vCPUs (AMD EPYC)."]}}